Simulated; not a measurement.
{"formula": "Mn3Cr3Se8", "space_group": "R-3m", "property": "electric field gradients and quadrupole couplings", "method": {"name": "r²SCAN", "program": "dft", "known_error": "In our tests on 74 crystals, none a known magnet or with a U, 83 quadrupole couplings lay typically 10% from the measured ones, but small ones can be far off, and in four salts with nearly degenerate d orbitals Fe's Mössbauer splittings were mostly 1.6 to 3 times too large."}, "notes": ["The gradients are for atoms at rest. Vzz is the tensor's principal value of largest size. A coupling is the size of eQVzz/h, for the isotope's tabulated quadrupole moment Q (Stone, IAEA, INDC(NDS)-0833, 2021). A site's number counts its element's sites in the structure's order.", "The gradients are those of the magnetic state, whose order, uneven filling of the orbitals or slight distortion can give a site a gradient or an asymmetry that the structure's symmetry forbids. Where it makes a site's atoms differ, the largest is given. An NQR line leaves out the hyperfine field of that order, which would split it.", "The remaining notes are on the crystal's structure and ground state.", "Without a U, r²SCAN can turn an insulating sulfide or selenide with moments into a metal, as r²SCAN did GaV₄S₈ in our tests, though most such metals had no gap in HSE06 either.", "r²SCAN can give a metal moments that are too large, or that the real one lacks, and can choose the wrong order."], "caution": "Some of these results are doubtful; see the notes after them.", "structure": {"cell": {"a": 7.555, "c": 18.559}, "sites": [["Mn", "3a", 0, 0, 0], ["Mn", "6c", 0, 0, 0.3752], ["Cr", "9d", 0.5, 0, 0.5], ["Se", "6c", 0, 0, 0.2394], ["Se", "18h", 0.1539, 0.8461, 0.0883]], "relaxed_in": "r²SCAN", "starting_structure": "a calculated one from the Alexandria database"}, "values": {"sites": {"Mn1": {"Vzz_1e21_V_per_m2": -0.56, "asymmetry": 0.0, "Vzz_axis": "along c", "isotope": "55Mn", "quadrupole_coupling_size_MHz": 4.43, "highest_NQR_line_MHz": 1.33}, "Mn2": {"Vzz_1e21_V_per_m2": -0.35, "asymmetry": 0.0, "Vzz_axis": "along c (towards a neighbouring Se)", "isotope": "55Mn", "quadrupole_coupling_size_MHz": 2.77, "highest_NQR_line_MHz": 0.83}, "Cr": {"Vzz_1e21_V_per_m2": -0.82, "asymmetry": 0.75, "isotope": "53Cr", "quadrupole_coupling_size_MHz": 2.97, "highest_NQR_line_MHz": 1.62}, "Se1": {"Vzz_1e21_V_per_m2": 1.9, "asymmetry": 0.0}, "Se2": {"Vzz_1e21_V_per_m2": 2.57, "asymmetry": 0.01}}}, "ground_state": {"method": "r²SCAN", "program": "dft", "energy_above_hull_meV_per_atom": 13, "magnetic_order": "ferromagnetic"}, "notes_on_the_results": {"notes": ["By Löwdin's projections, Mn1's d orbitals hold 5.32 electrons, and dxy + dx²−y² − (dxz + dyz)/2 − dz² is 0.00, with z along the axis of Vzz; Mn2's d orbitals hold 5.32 electrons, and dxy + dx²−y² − (dxz + dyz)/2 − dz² is 0.00, with z along the axis of Vzz. These counts move charge from anions to cations, so they compare only between sites with like neighbours, and to about 0.03 electron. A positive imbalance makes Vzz more positive, but uneven p orbitals, which aren't counted, often outweigh it.", "At Cr, Se1 and Se2, a coarser mesh of k-points may change the gradient by up to a quarter, or by 0.04 × 10²¹ V/m² where it is small.", "The remaining notes are on the crystal's structure and ground state.", "The Mn ions lie on a symmetry axis and, by a rough count from the net moment, may have their d level partly filled, and no run started from a Jahn–Teller distortion that alternates from ion to ion. So r²SCAN could have missed a gap that needs such a distortion, or an order of the orbitals or charges."]}, "run_times": {"this_property": ["r²SCAN single point with electric field gradients, 2 runs (14 atoms, spin-polarised): 55 s (7×7×7 k-mesh) and 93 s (9×9×9 k-mesh) on 16 vCPUs (AMD EPYC).", "r²SCAN single point (14 atoms, 7×7×7 k-mesh, spin-polarised): 47 s on 16 vCPUs (AMD EPYC).", "Together these used 52 vCPU-minutes."]}}